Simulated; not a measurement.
{"formula": "Pd4Ge3Si", "space_group": "Pm", "property": "plasma frequency and Fermi velocity", "method": {"name": "r²SCAN", "program": "The DFT code and BoltzTraP2 26.3.1", "known_error": "In our tests on 28 metals, its plasma frequencies missed the measured ones by 13% in the median and were mostly too high, most of all in the magnets Fe and FeSn, at 1.7 and 2.6 times the measured."}, "notes": ["BoltzTraP2 interpolated the bands from 456 irreducible k-points. The sums over the Fermi surface are at 300 K, without spin–orbit coupling. The plasma frequency is Drude's, unscreened. All electrons are taken to have one mean free path λ, which isn't calculated. Correlations that make electrons heavier are left out."], "structure": {"cell": {"a": 5.725, "b": 3.536, "c": 6.244, "beta": 90.06}, "sites": [["Pd", "1a", 0, 0, 0], ["Pd", "1a", 0.4842, 0, 0.1139], ["Pd", "1b", 0.0018, 0.5, 0.6057], ["Pd", "1b", 0.4942, 0.5, 0.4849], ["Ge", "1a", 0.3143, 0, 0.7228], ["Ge", "1a", 0.8132, 0, 0.3759], ["Ge", "1b", 0.6813, 0.5, 0.8787], ["Si", "1b", 0.1816, 0.5, 0.2245]], "relaxed_in": "r²SCAN", "starting_structure": "a calculated one from the Open Quantum Materials Database"}, "values": {"plasma_frequency_eV": 5.07, "rms_fermi_velocity_1e5_m_per_s": 7.91, "resistivity_times_mean_free_path_1e-16_ohm_m2": 15.7, "lowest_plasma_frequency_eV": 4.62, "highest_plasma_frequency_eV": 5.48, "resistivity_times_mean_free_path_along_best_axis_1e-16_ohm_m2": 13.1, "resistivity_times_mean_free_path_along_worst_axis_1e-16_ohm_m2": 20.0}, "ground_state": {"method": "r²SCAN", "program": "dft", "energy_above_hull_meV_per_atom": 30, "magnetic_order": "none"}, "notes_on_the_results": {"notes": ["The plasma frequency is 5.48 eV at 3° from a, 5.08 along b and 4.62 at 3° from the normal to the ab plane, with a root mean square of 5.07. On their own k-mesh, these sums have 0.25 states per eV and atom at the Fermi level.", "The resistivity times λ is 13.1 × 10⁻¹⁶ Ω m² at 3° from a, 15.4 along b and 20.0 at 3° from the normal to the ab plane, with a harmonic mean of 15.7."]}, "run_times": {"this_property": ["r²SCAN single point with band energies, 3 runs (8 atoms, 360 k-points): from 15 s (bands at 168 k-points) to 19 s (bands at 456 k-points) on 16 vCPUs (AMD EPYC), summing to 52 s.", "BoltzTraP2, band interpolation and Boltzmann transport, 2 runs (8 atoms, 4 bands): 8 s (456 irreducible k-points) and 9 s (168 irreducible k-points) on 4 vCPUs (AMD EPYC).", "Together these used 15 vCPU-minutes."]}}